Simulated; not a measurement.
{"formula": "LaRu4Sb12", "space_group": "Im-3", "property": "relaxed structure and ground state", "method": {"name": "LDA", "program": "dft", "in_general": "The crystal is relaxed with density functional theory in a plane-wave PAW code, using LDA, the local density approximation, with spin. DFT starts from a learned potential's guess (PET-MAD or PET-OMat) where that lies near the starting structure, and from the starting structure too where the guess goes far. A few collinear magnetic orders are tried wherever a moment survives, and the relaxation keeps the starting symmetry unless such an order lowers it. All this is at 0 K, for perfectly ordered crystals, without zero-point energy, spin–orbit coupling, a Hubbard U or long-range dispersion forces.", "caveats": ["Its PAW files were made for PBE, and in tests two programs' LDA formation energies typically differed by 0.01 eV per atom, and by 0.02 in oxides."]}, "values": {"volume_Å3_per_atom": 22.95, "density_g_per_cm3": 8.53, "formation_energy_eV_per_atom": -0.379, "band_gap_eV": 0.0, "magnetic_order": "none"}, "structure": {"cell": {"a": 9.206}, "sites": [["La", "2a", 0, 0, 0], ["Ru", "8c", 0.25, 0.25, 0.25], ["Sb", "24g", 0, 0.1585, 0.3406]], "relaxed_in": "LDA", "starting_structure": "a calculated one from the Materials Project", "before_relaxation": {"space_group": "Im-3", "cell": {"a": 9.337}, "sites": [["La", "2a", 0, 0, 0], ["Ru", "8c", 0.25, 0.25, 0.25], ["Sb", "24g", 0, 0.1586, 0.3412]]}}, "notes_on_the_results": {"notes": ["Relaxed LaRu₄Sb₁₂: space group Im-3, 17 atoms in the primitive cell, 22.95 Å³ per atom, 8.53 g/cm³", "Neighbours: La has 12 Sb at 3.46 Å [distorted icosahedron]. Ru has 6 Sb at 2.59 Å [octahedron, angles 84 to 96°]. Sb has 2 Ru at 2.59 Å (125° apart), 2 Sb at 2.92 and 2.93 Å and 1 La at 3.46 Å. The shortest La–Ru distance is 3.99 Å.", "Formation energy: −0.379 eV per atom, from double hcp La (space group P6_3/mmc), hcp Ru (space group P6_3/mmc) and rhombohedral Sb (space group R-3m).", "Magnetism: no moments survive from a start with parallel spins.", "Band gap (LDA): none, so it is a metal. Its Fermi level lies about 0.7 eV below a gap of about 0.3 eV, with 1 hole between them for every 17 atoms. The density of states at the Fermi level, averaged over about 0.1 eV, is 0.49 per eV per atom."]}, "run_times": {"this_calculation": ["LDA single point, 4 runs (17 atoms): from 8 s (5×5×5 k-mesh, light settings) to 19 s (256 k-points) on 4 vCPUs (Intel Xeon), summing to 54 s.", "LDA relaxation (17 atoms, 5×5×5 k-mesh, 4 steps): 14 s on 16 vCPUs (AMD EPYC).", "LDA single point with band energies (17 atoms, 5×5×5 k-mesh, bands at 43 k-points): 22 s on 4 vCPUs (Intel Xeon).", "Together these used 8.8 vCPU-minutes."]}}